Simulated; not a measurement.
{"subject": "Diffusion of one Mo adatom on Au(111) under 1.5% of biaxial compression", "series": ["Adatoms on Au(111) under 1.5% of biaxial compression, in which the adatom changes", "Mo adatoms on Au(111), under strain, in which the biaxial strain changes"], "substrate": "The cell has Au₆₄ and one adatom, in 11.42 × 11.42 Å at 60°, and is 22.6 Å high. It was cut from the fcc crystal (a = 4.101 Å in r²SCAN+rVV10), with close-packed rows along x, and its lowest 32 atoms are held. The clean slab was relaxed in each semilocal method, also from one random shake, which found nothing lower by over 0.02 eV. No other reconstruction was tried, whatever the real face does.", "method": {"r²SCAN+rVV10": "Plane-wave PAW in the DFT code, with a cutoff of 450 eV (the middle of a smooth one), 3 × 3 k-points centred on Γ, Gaussian smearing of 0.15 eV extrapolated to zero, and a dipole correction. Spin is collinear, with a free moment. Each site and saddle is converged to 0.03 eV/Å on DFT's own forces, and each saddle's DFT curvature along its path is negative or nearly zero, unless a doubt says otherwise. Forces had an SCF tolerance of 1e-6 eV an atom, which is looser than the default. Each energy had the default, and the program's search for lower electronic states.", "PBEsol": "Converged in the same way at its own lattice constant (-0.4%), with a cutoff of 420 eV. Its points began at r²SCAN+rVV10's, and it had no search of its own for other sites or paths.", "RPBE": "Converged in the same way at its own lattice constant (+2.4%), with a cutoff of 420 eV. Its points began at r²SCAN+rVV10's, and it had no search of its own for other sites or paths.", "search": "The learned potential PET-MAD-S v1.6.0 and then PET-OMat-S v1.0.0, corrected to this case's 22 r²SCAN+rVV10 points, proposed the structures. From 6 unlike places it found 2 sites and traced 2 paths between sites, and 4 exchanges with one surface atom, of which DFT followed the lowest if it came within about 0.6 eV of the hops. Every energy here is DFT's, but which sites a saddle joins, and the stability of each point in other directions, rest on that corrected potential. An exchange that DFT didn't follow can still end far below the adatom's lowest site.", "left_out": "The energies have no zero-point or thermal part, and no spin–orbit coupling. The cell is neutral, and the surface has no defects but those named."}, "known_errors": ["No measurement on a strained, capped, alloyed or partly covered metal was compared. Against 87 measured barriers on flat faces, mostly of metals, r²SCAN+rVV10's median error is 26% (0.08 eV), more often too high than too low, which misses our mark of 20%. Between cases that share an adatom or a substrate and differ by over 0.1 eV, it has the right order in 169 of 186 pairs, with a mean error of 47% of the mean difference. The measurements have errors too, and those of different laboratories sometimes differ severalfold. On the 67 that all three have, the median errors are 25% in r²SCAN+rVV10, 26% in PBEsol and 19% in RPBE.", "Against 26 measured adsorption energies of metal atoms, nearly all on metals, r²SCAN+rVV10's median error is 26% (0.53 eV; always guessing the measured median gives 15%), and it binds too strongly in 21. That misses our mark of 10%.", "A harder search from other starts, begun on another potential, was made for 24 random cases of this sort. It changed none of 31 barriers by over 0.03 eV, and 2 more had a value in only one of the searches. Rearranged structures are only met by chance, and it met one over 0.1 eV below the usual search's lowest in 1 of those cases. In one its lowest site was 1.6 eV (20%) higher.", "In 15 random cases on flat metals, two more layers with a finer k-mesh and more vacuum changed barriers by a mean of 0.01 eV (2% of their mean size) and at most 0.03 eV, and adsorption energies by a mean of 0.04 eV (1% or less of their mean size) and at most 0.14 eV. In 1 case the larger cell gave no barrier. In one more the two cells' lowest sites were unlike structures, 2.8 eV apart.", "In 11 random cases on flat metals, a wider cell changed barriers by a mean of 0.01 eV (3% of their mean size) and at most 0.07 eV, and adsorption energies by a mean of 0.04 eV (1% of their mean size) and at most 0.11 eV. In one more the two cells' lowest sites were unlike structures, 1.1 eV apart."], "meanings": "An adsorption energy is from the clean slab and the free atom, and is negative where the atom binds. A barrier for hopping is the highest saddle on the lowest route that was found from the adatom's lowest site to a copy of it, less that site's energy. A structure counts as rearranged, and not as a site, if an atom of the slab has left its place, or if the adatom lies over 2 Å below where it would touch the slab from above (by covalent radii).", "doubts": ["Some of these results are doubtful; see the notes after them."], "energies_eV": {"barrier for hopping, in the easiest direction": {"r²SCAN+rVV10": 0.053, "PBEsol": 0.065, "RPBE": 0.038}, "adsorption energy": {"r²SCAN+rVV10": -2.474, "PBEsol": -2.828, "RPBE": -1.965}}, "not_found": ["The adsorption energy in the rearranged structure isn't given in r²SCAN+rVV10, as a structure that it uses has a whole endless row of the surface slid along, which only so small a cell allows."], "agreement_between_methods": ["The barrier for hopping spans 0.027 eV among these 3 methods, or 52% of their mean size.", "The adsorption energy spans 0.863 eV among these 3 methods, or 36% of their mean size.", "They agree on the sign of each energy that more than one of them gives."], "rates_per_second": {"about": "At 25, 100, 250 and 400 °C, for crossing one copy of that saddle from the site that its barrier counts from, by transition-state theory with no tunnelling or recrossing. Every method takes r²SCAN+rVV10's prefactors, which treat the adatom alone, on a held slab, as a quantum harmonic oscillator. The prefactors haven't been checked against measurements, and an error of 0.1 eV in a barrier changes a rate 49-fold at 25 °C and 5.6-fold at 400 °C.", "hopping, in the easiest direction": {"prefactor": "1.7e12, 1.7e12, 1.7e12, 1.7e12 (from vibrations of 2.2, 2.2 and 4.1 THz at the site, and 2.8 and 4.2 THz across the saddle)", "note": "The barrier is under 3 kT from 25 °C in r²SCAN+rVV10, PBEsol and RPBE. The motion is then no longer by separate hops, and the rate is only a scale.", "r²SCAN+rVV10": "2.1e11, 3.2e11, 5.2e11, 6.7e11", "PBEsol": "1.3e11, 2.2e11, 3.9e11, 5.4e11", "RPBE": "3.8e11, 5.1e11, 7.2e11, 8.7e11", "fastest_over_slowest": "2.9, 2.3, 1.8, 1.6"}}, "routes_in_r²SCAN+rVV10": {"barrier for hopping, in the easiest direction": "Routes of this height span the whole plane. On the corrected potential one of them has 2 moves, of 1.7 and 1.6 Å, and advances by (1.4, -2.5) Å."}, "sites_and_saddles_in_r²SCAN+rVV10": {"lowest site": {"place": "an fcc hollow (above no atom of the second layer)", "nearest_neighbours_A": "3 Au at 2.73", "height_over_the_clean_slab's_outermost_atom_A": 2.12, "most_displaced_atom_of_the_slab": "Au, by 0.08 Å", "adatom's_Bader_charge_e": 0.69, "adatom's_Hirshfeld_moment_muB": 4.22, "cell's_moment_muB": 3.97, "change_in_the_work_function_eV": -0.83, "atoms_around_the_adatom_A": "Mo 0.00 0.00 0.00; Au 1.49 -0.86 -2.12; Au -1.49 -0.86 -2.12; Au 0.00 1.72 -2.12; Au 0.00 -3.30 -2.08; Au 2.86 1.65 -2.08; Au -2.86 1.65 -2.08"}, "saddle of the hop": {"energy_over_the_lowest_site_eV": 0.053, "place": "0.2 Å from a bridge", "nearest_neighbours_A": "2 Au at 2.68, 1 Au at 2.95", "height_over_the_clean_slab's_outermost_atom_A": 2.09, "most_displaced_atom_of_the_slab": "Au, by 0.17 Å", "adatom's_Bader_charge_e": 0.69, "adatom's_Hirshfeld_moment_muB": 4.22, "cell's_moment_muB": 3.98, "change_in_the_work_function_eV": -0.8, "adatom's_rough_share_of_the_motion_along_the_path": 0.9, "atoms_around_the_adatom_A": "Mo 0.00 0.00 0.00; Au -1.56 0.21 -2.17; Au 1.56 0.21 -2.17; Au 0.00 -2.22 -1.94; Au 0.00 2.61 -1.94; Au -2.88 -2.30 -2.06; Au 2.88 -2.30 -2.06"}, "other site 1": {"energy_over_the_lowest_site_eV": 0.032, "place": "an hcp hollow (above an atom of the second layer)", "nearest_neighbours_A": "3 Au at 2.74", "height_over_the_clean_slab's_outermost_atom_A": 2.14, "most_displaced_atom_of_the_slab": "Au, by 0.07 Å", "adatom's_Bader_charge_e": 0.68, "adatom's_Hirshfeld_moment_muB": 4.26, "cell's_moment_muB": 4.02, "change_in_the_work_function_eV": -0.83, "atoms_around_the_adatom_A": "Mo 0.00 0.00 0.00; Au 1.49 0.86 -2.13; Au -1.49 0.85 -2.13; Au 0.00 -1.72 -2.13; Au 0.00 3.30 -2.09; Au 2.86 -1.65 -2.09; Au -2.86 -1.66 -2.09"}, "rearranged structure": {"energy_over_the_lowest_site_eV": -0.986, "nearest_neighbours_A": "2 Au at 2.80, 1 Au at 2.82, 1 Au at 2.83, 2 Au at 2.84, 1 Au at 2.86, 1 Au at 2.87, 1 Au at 2.88", "height_over_the_clean_slab's_outermost_atom_A": -0.06, "most_displaced_atom_of_the_slab": "Au, by 2.70 Å, with its neighbours 1 Au at 2.68, 1 Au at 2.69, 1 Au at 2.72 Å", "adatom's_Bader_charge_e": 1.03, "adatom's_Hirshfeld_moment_muB": 2.65, "cell's_moment_muB": 2.43, "change_in_the_work_function_eV": -0.19, "atoms_around_the_adatom_A": "Mo 0.00 0.00 0.00; Au 2.79 0.00 0.14; Au -2.79 -0.01 0.17; Au 1.40 -2.44 0.16; Au 1.40 2.46 0.16; Au -1.42 -2.45 0.14; Au -1.40 2.47 0.14; Au 1.39 0.83 -2.36; Au -0.03 -1.63 -2.36; Au -1.46 0.83 -2.33; Au 2.83 -1.65 -2.36; Au -2.89 -1.64 -2.34; Au -0.03 3.32 -2.36"}}, "clean_surface": {"work_function_eV": {"r²SCAN+rVV10": 5.19, "PBEsol": 5.24, "RPBE": 4.95}, "top_layer's_d_band_centre_from_the_Fermi_level_eV": {"r²SCAN+rVV10": {"Au": -3.74}}}, "free_atom": {"moment_muB": {"r²SCAN+rVV10": 6.0, "PBEsol": 6.0, "RPBE": 6.0}}, "notes_on_the_results": {"doubts": ["The search met a structure in which the atom has gone beneath the surface, or displaced or reacted with its atoms, and which is 0.99 eV lower in r²SCAN+rVV10. So any barriers are those of a metastable adatom, and the barrier to that structure, which wasn't calculated, may be lower."]}, "run_times": ["r²SCAN+rVV10 relaxation of a bulk metal in the DFT code (1 atoms): 8 s on 8 vCPUs (AMD EPYC).", "r²SCAN+rVV10 relaxation of a clean slab (64 atoms): 371 s on 16 vCPUs (AMD EPYC).", "search for sites and paths on the learned potential PET-MAD-S v1.6.0 (65 atoms): 813 s on 8 vCPUs (AMD EPYC).", "r²SCAN+rVV10 single points that steer the search in the DFT code, 9 runs (65 atoms): 10 to 18 s each on one H100.", "search for sites and paths on the learned potential PET-OMat-S v1.0.0, corrected to the DFT points so far, 3 runs (65 atoms): 97 to 148 s each on 8 vCPUs (AMD EPYC, Intel Xeon).", "r²SCAN+rVV10 points that settle a minimum, and its search for lower states, in the DFT code, 3 runs (65 atoms): 31 to 51 s each on one H100.", "r²SCAN+rVV10 points that settle a saddle, and its search for lower states, in the DFT code (65 atoms): 37 s on one H100.", "r²SCAN+rVV10 single point of a clean slab, with the search for lower states, in the DFT code (64 atoms): 568 s on 16 vCPUs (Intel Xeon 6975P-C).", "r²SCAN+rVV10 states of a free atom in the DFT code (1 atoms): 25 s on 8 vCPUs (AMD EPYC).", "r²SCAN+rVV10 single points for the adatom's vibrations in the DFT code, 2 runs (65 atoms): 40 s each on one H100.", "PBEsol relaxation of a bulk metal in the DFT code (1 atoms): 7 s on 8 vCPUs (AMD EPYC).", "PBEsol relaxation of a clean slab, 2 runs (64 atoms): 19 to 300 s each on 16 vCPUs (AMD EPYC).", "PBEsol single point of a clean slab, with the search for lower states, in the DFT code (64 atoms): 300 s on 16 vCPUs (AMD EPYC).", "PBEsol states of a free atom in the DFT code (1 atoms): 10 s on 8 vCPUs (AMD EPYC).", "PBEsol points that settle a minimum, and its search for lower states, in the DFT code, 2 runs (65 atoms): 38 to 80 s each on one H100.", "PBEsol points that settle a saddle, and its search for lower states, in the DFT code (65 atoms): 34 s on one H100.", "RPBE relaxation of a bulk metal in the DFT code (1 atoms): 7 s on 8 vCPUs (AMD EPYC).", "RPBE relaxation of a clean slab, 2 runs (64 atoms): 24 to 245 s each on 16 vCPUs (AMD EPYC).", "RPBE single point of a clean slab, with the search for lower states, in the DFT code (64 atoms): 828 s on 16 vCPUs (Intel Xeon).", "RPBE states of a free atom in the DFT code (1 atoms): 9 s on 8 vCPUs (AMD EPYC).", "RPBE points that settle a minimum, and its search for lower states, in the DFT code, 2 runs (65 atoms): 29 to 31 s each on one H100.", "RPBE points that settle a saddle, and its search for lower states, in the DFT code (65 atoms): 37 s on one H100."]}